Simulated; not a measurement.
{"formula": "Rb3PO4·7H2O", "space_group": "P2_1", "property": "electric field gradients and quadrupole couplings", "method": {"name": "r²SCAN", "program": "dft", "known_error": "In our tests on 74 crystals, 83 quadrupole couplings of various elements lay typically 10% from the measured ones, and within 25% four times in five, though small ones can be far off."}, "notes": ["The gradients are for atoms at rest. Vzz is the tensor's principal value of largest size. A coupling is the size of eQVzz/h, for the isotope's tabulated quadrupole moment Q (Stone, IAEA, INDC(NDS)-0833, 2021). A site's number counts its element's sites in the structure's order.", "Our tests had no ²H. Where water or a CH₃, NH₃ or NH₄ group turns, a measured coupling is an average, and can be far smaller.", "The remaining notes are on the crystal's structure and ground state.", "The gap in r²SCAN is typically 20 to 30% too narrow, by our tests."], "caution": "Some of these results are doubtful; see the notes after them.", "values": {"sites": {"Rb1": {"Vzz_1e21_V_per_m2": 4.43, "asymmetry": 0.73, "Vzz_axis": "at 83° to the line to its nearest atom, an H", "isotope": "87Rb", "quadrupole_coupling_size_MHz": 14.3, "highest_NQR_line_MHz": 7.77}, "Rb2": {"Vzz_1e21_V_per_m2": 2.57, "asymmetry": 0.98, "isotope": "87Rb", "quadrupole_coupling_size_MHz": 8.3, "highest_NQR_line_MHz": 4.76}, "Rb3": {"Vzz_1e21_V_per_m2": -4.53, "asymmetry": 0.29, "Vzz_axis": "at 48° to its shortest bond (to O)", "isotope": "87Rb", "quadrupole_coupling_size_MHz": 14.6, "highest_NQR_line_MHz": 7.41}, "H1": {"Vzz_1e21_V_per_m2": 3.58, "asymmetry": 0.09, "isotope": "2H", "quadrupole_coupling_size_MHz": 0.247, "highest_NQR_line_MHz": 0.191}, "H2": {"Vzz_1e21_V_per_m2": 3.6, "asymmetry": 0.11, "isotope": "2H", "quadrupole_coupling_size_MHz": 0.249, "highest_NQR_line_MHz": 0.193}, "H3": {"Vzz_1e21_V_per_m2": 3.26, "asymmetry": 0.11, "isotope": "2H", "quadrupole_coupling_size_MHz": 0.225, "highest_NQR_line_MHz": 0.175}, "H4": {"Vzz_1e21_V_per_m2": 3.19, "asymmetry": 0.11, "isotope": "2H", "quadrupole_coupling_size_MHz": 0.22, "highest_NQR_line_MHz": 0.171}, "H5": {"Vzz_1e21_V_per_m2": 2.89, "asymmetry": 0.12, "isotope": "2H", "quadrupole_coupling_size_MHz": 0.2, "highest_NQR_line_MHz": 0.156}, "H6": {"Vzz_1e21_V_per_m2": 2.98, "asymmetry": 0.12, "isotope": "2H", "quadrupole_coupling_size_MHz": 0.206, "highest_NQR_line_MHz": 0.161}, "H7": {"Vzz_1e21_V_per_m2": 3.15, "asymmetry": 0.13, "isotope": "2H", "quadrupole_coupling_size_MHz": 0.218, "highest_NQR_line_MHz": 0.17}, "H8": {"Vzz_1e21_V_per_m2": 3.05, "asymmetry": 0.12, "isotope": "2H", "quadrupole_coupling_size_MHz": 0.211, "highest_NQR_line_MHz": 0.164}, "H9": {"Vzz_1e21_V_per_m2": 3.29, "asymmetry": 0.1, "isotope": "2H", "quadrupole_coupling_size_MHz": 0.227, "highest_NQR_line_MHz": 0.176}, "H10": {"Vzz_1e21_V_per_m2": 3.09, "asymmetry": 0.1, "isotope": "2H", "quadrupole_coupling_size_MHz": 0.214, "highest_NQR_line_MHz": 0.165}, "H11": {"Vzz_1e21_V_per_m2": 3.67, "asymmetry": 0.11, "isotope": "2H", "quadrupole_coupling_size_MHz": 0.254, "highest_NQR_line_MHz": 0.197}, "H12": {"Vzz_1e21_V_per_m2": 3.23, "asymmetry": 0.11, "isotope": "2H", "quadrupole_coupling_size_MHz": 0.223, "highest_NQR_line_MHz": 0.174}, "H13": {"Vzz_1e21_V_per_m2": 3.7, "asymmetry": 0.09, "isotope": "2H", "quadrupole_coupling_size_MHz": 0.255, "highest_NQR_line_MHz": 0.198}, "H14": {"Vzz_1e21_V_per_m2": 3.13, "asymmetry": 0.13, "isotope": "2H", "quadrupole_coupling_size_MHz": 0.216, "highest_NQR_line_MHz": 0.169}, "P": {"Vzz_1e21_V_per_m2": 0.66, "asymmetry": 0.42}, "O1": {"Vzz_1e21_V_per_m2": -13.2, "asymmetry": 0.89, "isotope": "17O", "quadrupole_coupling_size_MHz": 8.15, "highest_NQR_line_MHz": 2.2}, "O2": {"Vzz_1e21_V_per_m2": -13.0, "asymmetry": 0.94, "isotope": "17O", "quadrupole_coupling_size_MHz": 8.08, "highest_NQR_line_MHz": 2.16}, "O3": {"Vzz_1e21_V_per_m2": -11.4, "asymmetry": 0.9, "isotope": "17O", "quadrupole_coupling_size_MHz": 7.06, "highest_NQR_line_MHz": 1.9}, "O4": {"Vzz_1e21_V_per_m2": -13.0, "asymmetry": 0.81, "isotope": "17O", "quadrupole_coupling_size_MHz": 8.06, "highest_NQR_line_MHz": 2.2}, "O5": {"Vzz_1e21_V_per_m2": -12.5, "asymmetry": 0.93, "isotope": "17O", "quadrupole_coupling_size_MHz": 7.71, "highest_NQR_line_MHz": 2.06}, "O6": {"Vzz_1e21_V_per_m2": 8.01, "asymmetry": 0.2, "isotope": "17O", "quadrupole_coupling_size_MHz": 4.96, "highest_NQR_line_MHz": 1.48}, "O7": {"Vzz_1e21_V_per_m2": -13.7, "asymmetry": 0.83, "isotope": "17O", "quadrupole_coupling_size_MHz": 8.46, "highest_NQR_line_MHz": 2.3}, "O8": {"Vzz_1e21_V_per_m2": -13.5, "asymmetry": 0.89, "isotope": "17O", "quadrupole_coupling_size_MHz": 8.38, "highest_NQR_line_MHz": 2.26}, "O9": {"Vzz_1e21_V_per_m2": 8.43, "asymmetry": 0.15, "isotope": "17O", "quadrupole_coupling_size_MHz": 5.22, "highest_NQR_line_MHz": 1.56}, "O10": {"Vzz_1e21_V_per_m2": 8.23, "asymmetry": 0.33, "isotope": "17O", "quadrupole_coupling_size_MHz": 5.09, "highest_NQR_line_MHz": 1.5}, "O11": {"Vzz_1e21_V_per_m2": 8.3, "asymmetry": 0.07, "isotope": "17O", "quadrupole_coupling_size_MHz": 5.14, "highest_NQR_line_MHz": 1.54}}}, "structure": {"cell": {"a": 8.012, "b": 9.461, "c": 8.67, "beta": 108.74}, "sites": [["Rb", "2a", 0.0175, 0, 0.3064], ["Rb", "2a", 0.0711, 0.1255, 0.762], ["Rb", "2a", 0.3545, 0.5977, 0.1278], ["H", "2a", 0.0319, 0.3267, 0.411], ["H", "2a", 0.0725, 0.7893, 0.9296], ["H", "2a", 0.1183, 0.2188, 0.1358], ["H", "2a", 0.1662, 0.7741, 0.6139], ["H", "2a", 0.269, 0.3425, 0.3598], ["H", "2a", 0.298, 0.4665, 0.4879], ["H", "2a", 0.3329, 0.8467, 0.8598], ["H", "2a", 0.3357, 0.9665, 0.9911], ["H", "2a", 0.3444, 0.0988, 0.5039], ["H", "2a", 0.3585, 0.2926, 0.951], ["H", "2a", 0.3582, 0.7878, 0.4679], ["H", "2a", 0.3683, 0.4101, 0.8185], ["H", "2a", 0.365, 0.9616, 0.6131], ["H", "2a", 0.4092, 0.8816, 0.3419], ["P", "2a", 0.4731, 0.1503, 0.2466], ["O", "2a", 0.0026, 0.2152, 0.0504], ["O", "2a", 0.0414, 0.7654, 0.5468], ["O", "2a", 0.2172, 0.4327, 0.382], ["O", "2a", 0.2741, 0.8804, 0.9369], ["O", "2a", 0.2968, 0.3722, 0.8825], ["O", "2a", 0.3127, 0.1795, 0.3055], ["O", "2a", 0.3221, 0.8114, 0.3523], ["O", "2a", 0.3269, 0.06, 0.6028], ["O", "2a", 0.3954, 0.7762, 0.6991], ["O", "2a", 0.4116, 0.1369, 0.0592], ["O", "2a", 0.4377, 0.5105, 0.6773]], "relaxed_in": "r²SCAN", "starting_structure": "a guess, made by putting other elements into another crystal's structure, and relaxing or resizing it with learned potentials"}, "ground_state": {"method": "r²SCAN", "program": "dft", "energy_above_hull_meV_per_atom": 0, "magnetic_order": "none"}, "notes_on_the_results": {"notes": ["Where the asymmetry is near 1, Vzz's sign and axis say little."]}, "run_times": {"this_property": ["r²SCAN single point with electric field gradients (58 atoms, 72 k-points): 54 s on 16 vCPUs (Intel Xeon)."]}}